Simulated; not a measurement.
{"formula": "MnNi9Si2", "space_group": "P4/mmm", "property": "plasma frequency and Fermi velocity", "method": {"name": "r²SCAN", "program": "The DFT code and BoltzTraP2 26.3.1", "known_error": "In our tests on 28 metals, its plasma frequencies missed the measured ones by 13% in the median and were mostly too high, most of all in the magnets Fe and FeSn, at 1.7 and 2.6 times the measured."}, "notes": ["BoltzTraP2 interpolated the bands from 980 irreducible k-points. The sums over the Fermi surface are at 300 K, without spin–orbit coupling. The plasma frequency is Drude's, unscreened. All electrons are taken to have one mean free path λ, which isn't calculated. Correlations that make electrons heavier are left out.", "These are the figures of the magnetic order that is given, and can change much with that order.", "The remaining notes are on the crystal's structure and ground state.", "r²SCAN can give a metal moments that are too large, or that the real one lacks, and can choose the wrong order."], "structure": {"cell": {"a": 3.5, "c": 10.458}, "sites": [["Mn", "1a", 0, 0, 0], ["Ni", "1c", 0.5, 0.5, 0], ["Ni", "2e", 0, 0.5, 0.5], ["Ni", "2h", 0.5, 0.5, 0.3373], ["Ni", "4i", 0, 0.5, 0.1729], ["Si", "2g", 0, 0, 0.3334]], "relaxed_in": "r²SCAN", "starting_structure": "a calculated one from the Alexandria database"}, "values": {"plasma_frequency_eV": 3.26, "rms_fermi_velocity_1e5_m_per_s": 2.59, "resistivity_times_mean_free_path_1e-16_ohm_m2": 15.4, "lowest_plasma_frequency_eV": 3.14, "highest_plasma_frequency_eV": 3.31, "resistivity_times_mean_free_path_along_best_axis_1e-16_ohm_m2": 15.2, "resistivity_times_mean_free_path_along_worst_axis_1e-16_ohm_m2": 15.8, "spin_polarisation_of_current_percent": 52}, "ground_state": {"method": "r²SCAN", "program": "dft", "energy_above_hull_meV_per_atom": 17, "magnetic_order": "ferromagnetic"}, "notes_on_the_results": {"notes": ["The plasma frequency is 3.31 eV in the ab plane and 3.14 along c, with a root mean square of 3.26.", "The resistivity times λ is 15.2 × 10⁻¹⁶ Ω m² in the ab plane and 15.8 along c, with a harmonic mean of 15.4.", "The mean plasma frequency is 2.84 eV for the majority spin and 1.59 eV for the minority spin, which add in squares. In these sums the two spins have 0.15 and 0.49 states per eV and atom, with root-mean-square velocities of 4.63 and 1.45 × 10⁵ m/s. With one relaxation time, the current's spin polarisation is 52%, in favour of the majority spin."]}, "run_times": {"this_property": ["r²SCAN single point with band energies, 10 runs (12 atoms, 784 k-points, spin-polarised): from 17 s (bands at 72 k-points) to 85 s (bands at 320 k-points) on 16 vCPUs (Intel Xeon), summing to 7.3 min.", "BoltzTraP2, band interpolation and Boltzmann transport, 4 runs (12 atoms): from 6 s (19 bands, 72 irreducible k-points) to 12 s (19 bands, 980 irreducible k-points) on 4 vCPUs (Intel Xeon), summing to 32 s.", "Together these used 2.0 vCPU-hours."]}}